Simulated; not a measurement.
{"formula": "Sc2RuSi2", "space_group": "C2/m", "property": "phonon-limited electrical resistivity", "method": {"name": "Harmonic phonons and their coupling to the electrons by linear response in r²SCAN, without spin–orbit coupling, and then the Boltzmann equation, whose result our own script scales to the converged plasma energy", "program": "dft", "known_error": "In our tests it gave 0.35 to 1.6 times the measured resistivities of 37 compounds, and typically 0.85 times."}, "notes": ["The mesh of phonons stands for a supercell 13 Å wide. The electrons' smearing of 0.4 eV, with which the phonons were calculated, can hide a weak charge-density wave. For the sums over the Fermi surface, the phonons and their coupling were interpolated onto a much denser mesh.", "The resistivity that is given without an axis is the inverse of the conductivity's mean over directions, the mean free path is a mean too, and the plasma energy a root mean square.", "Spin fluctuations are left out, and if they are strong here they would add to the resistivity.", "In our tests on 20 superconductors, λ in r²SCAN was typically 1.5 times the value inferred from experiment."], "caution": "Some of these results are doubtful; see the notes after them.", "structure": {"cell": {"a": 10.064, "b": 4.072, "c": 9.494, "beta": 118.15}, "sites": [["Sc", "4i", 0.0038, 0, 0.1759], ["Sc", "4i", 0.1824, 0, 0.6081], ["Ru", "4i", 0.27, 0, 0.129], ["Si", "4i", 0.36, 0, 0.9358], ["Si", "4i", 0.4889, 0, 0.622]], "relaxed_in": "r²SCAN", "starting_structure": "a calculated one from the Materials Project"}, "values": {"resistivity_300K_microohm_cm": 110, "principal_resistivity_300K_microohm_cm": [79, 100, 170], "directions_of_principal_resistivity": ["along b", "at 45° to a", "at 17° to c"], "resistivity_rise_300K_percent_per_K": 0.39, "resistivity_77K_microohm_cm": 12, "resistivity_of_8nm_wire_along_best_of_three_axes_300K_microohm_cm": 110, "current_weighted_mean_free_path_300K_nm": 3.5, "drude_lifetime_300K_fs": 11, "electronic_thermal_conductivity_by_wiedemann_franz_300K_W_per_m_K": 7.0, "plasma_energy_eV": 2.1, "principal_plasma_energy_eV": [1.6, 2.1, 2.4], "directions_of_principal_plasma_energy": ["at 14° to c", "at 42° to a", "along b"], "root_mean_square_fermi_speed_1e6_m_per_s": 0.21, "states_of_both_spins_at_fermi_level_per_eV_per_atom": 0.62, "electron_phonon_coupling_lambda": 0.42, "transport_electron_phonon_coupling": 0.41, "phonon_energy_below_which_half_of_the_transport_coupling_lies_meV": 22, "phonon_energy_below_which_half_of_the_resistivity_at_77K_lies_meV": 18}, "ground_state": {"method": "r²SCAN", "program": "dft", "energy_above_hull_meV_per_atom": 2, "magnetic_order": "none"}, "notes_on_the_results": {"notes": ["The density of states is averaged over much less than 0.1 eV, and a mean over that range differs from it.", "In μΩ cm, the resistivity is 1207 times the transport coupling, λ_tr, over the square of the plasma energy in eV, times 0.92 for how fully 300 K excites the phonons, and times 0.98 for the rest: the current favours the states that scatter least, and the bands change within kT of the Fermi level. The rise with temperature and the value at 77 K are by Ziman's formula, which at 77 K lay 10 to 80% above the full Boltzmann equation in our tests.", "The wire is a square one along b, the best of three directions at right angles, whose walls scatter every electron diffusely. Wires in other directions may differ: in our two tests on cubic metals, they gave up to 7% more in NiAl, and about twice as much in ReO₃.", "The mean free path isn't scaled to the converged plasma energy, and its convergence with the mesh for the Fermi surface wasn't checked. With an eighth of the points on the mesh for the Fermi surface, the resistivity comes out within 1%, and the wire's differs by under 1%. The full mesh's density of states is within 3% of the converged one. The phonons' own mesh wasn't refined. The phonons were calculated directly at none of the wavevectors that would double the primitive cell, so an instability there could be missed."]}, "run_times": {"this_property": ["r²SCAN single point (10 atoms, 72 k-points): 8 s on 4 vCPUs (AMD EPYC).", "r²SCAN single point (10 atoms, 540 k-points): 10 s on 16 vCPUs (AMD EPYC).", "r²SCAN relaxation (10 atoms, 240 k-points, 3 steps): 10 s on 16 vCPUs (AMD EPYC).", "r²SCAN DFPT electron–phonon coupling with its ground state, Boltzmann resistivity and Eliashberg equations (10 atoms, 405 k-points, 15-point q-mesh, 7,680-point fine k- and q-mesh): 2.7 h on 60 vCPUs (Intel Xeon).", "Together these used 162 vCPU-hours."]}}